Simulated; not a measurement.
{"formula": "CaLa4N4", "space_group": "I4/m", "property": "relaxed structure and formation energy", "method": {"name": "r²SCAN", "program": "dft", "known_error": "On compounds other than oxides and halides in our tests, it missed measured formation enthalpies by 0.06 eV per atom and volumes by 1.6% on average. Its competing phases and elements may have used any of our builds. Put on one zero, their energies agreed within 0.13 meV per atom in nine of ten, but about one magnetic run in fifty ended in another state."}, "notes": ["A learned potential took the relaxation's first steps, and DFT finished it. No distortion of lower symmetry was looked for, except any that an order of spins or orbitals brings, so the crystal may be unstable against one.", "The hull is built from a list of measured and predicted phases of these elements, in the same method. Most of those were relaxed by a learned potential and then loosely by DFT, which in a few left the potential's cell as it was.", "The states at the Fermi level are averaged over about 0.1 eV.", "The formation energy is relative to fcc Ca, double hcp La and N₂ molecules.", "Our list of phases has no other structure of this formula, so none was compared.", "r²SCAN can give a metal moments that are too large, or that the real one lacks, and can choose the wrong order."], "caution": "Some of these results are doubtful; see the notes after them.", "values": {"formation_energy_eV_per_atom": -1.327, "energy_above_hull_meV_per_atom": 33, "cohesive_energy_eV_per_atom": 5.43, "band_gap_eV": 0.0, "states_at_fermi_level_per_eV_per_atom": 0.26, "unenhanced_sommerfeld_coefficient_mJ_per_K2_per_mol_of_atoms": 0.62, "density_g_per_cm3": 5.91, "volume_Å3_per_atom": 20.34, "magnetic_order": "ferromagnetic", "kind_of_order_is_decided_in_this_method": false, "net_moment_μB_per_formula_unit": 1.01, "dimensions_of_bonding": 3, "is_polar": false, "nearest_neighbours_Å": {"La–N": 2.42, "Ca–N": 2.59}, "neighbours": {"Ca": "4 N at 2.59 Å and 12 La (4 at 3.54 and 8 at 3.86 Å)", "La": "5 N at 2.42 to 2.73 Å, 3 Ca (1 at 3.54 and 2 at 3.86 Å) and 9 La at 3.60 to 3.94 Å", "N": "5 La at 2.42 to 2.73 Å and 1 Ca at 2.59 Å"}, "lowest_mixture_of_other_formulas": [{"formula": "LaN", "space_group": "I4mm", "share_of_atoms": 0.889, "formation_energy_eV_per_atom": -1.531, "structure_is_from": "our own calculations"}, {"formula": "Ca", "share_of_atoms": 0.111}], "energy_above_that_mixture_meV_per_atom": 33}, "structure": {"cell": {"a": 8.291, "c": 5.327}, "sites": [["Ca", "2a", 0, 0, 0], ["La", "8h", 0.184, 0.385, 0], ["N", "8h", 0.0947, 0.7019, 0]], "relaxed_in": "r²SCAN", "before_relaxation": {"source": "a calculated one from the Alexandria database", "space_group": "I4/m", "cell": {"a": 8.304, "c": 5.335}, "sites": [["Ca", "2a", 0, 0, 0], ["La", "8h", 0.1839, 0.3857, 0], ["N", "8h", 0.0958, 0.6999, 0]]}}, "notes_on_the_results": {"notes": ["Through its 4 N, Ca shares edges with 4 La, and corners with 12 La. Through its 5 N, La shares edges with 1 Ca and 7 La, and corners with 3 Ca and 6 La (La–N–La 96 to 176°).", "The LaN in the mixture lies 12 meV per atom below a measured form, which is in space group Fm-3m (COD 1537959).", "The relaxed crystal is itself among the listed phases, one from Alexandria.", "The magnetic order is undecided, since a rougher run with opposed spins, which are slight within the atomic spheres, ended near or below parallel spins and wasn't followed up.", "Its electrons could fill whole bands, but these overlap the next by at least 1.46 eV."]}, "run_times": {"relaxation_and_ground_state": ["The learned potential PET-MAD, first guess at the structure, which DFT may not use (9 atoms): 11 s on 4 vCPUs (Intel Xeon).", "r²SCAN single point, 6 runs (9 atoms): from 11 s (48 k-points, spin-polarised) to 24 s (500 k-points) on 4 vCPUs (AMD EPYC), summing to 99 s.", "r²SCAN single point, 4 runs (spin-polarised): from 6 s (18 atoms, 90 k-points, light settings) to 27 s (18 atoms, 128 k-points, light settings) on 16 vCPUs (AMD EPYC), summing to 58 s.", "r²SCAN relaxation, 2 runs (9 atoms, 256 k-points): 12 s (7 steps) and 15 s (spin-polarised, 5 steps) on 16 vCPUs (AMD EPYC).", "r²SCAN single point with band energies (9 atoms, 500 k-points, bands at 191 k-points, spin-polarised): 22 s on 16 vCPUs (AMD EPYC).", "Together these used 36 vCPU-minutes."]}}